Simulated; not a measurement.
{"formula": "Mg3Au4Zn4", "space_group": "Immm", "property": "plasma frequency and Fermi velocity", "method": {"name": "r²SCAN", "program": "The DFT code and BoltzTraP2 26.3.1", "known_error": "In our tests on 28 metals, its plasma frequencies missed the measured ones by 13% in the median and were mostly too high, most of all in the magnets Fe and FeSn, at 1.7 and 2.6 times the measured."}, "notes": ["BoltzTraP2 interpolated the bands from 1258 irreducible k-points. The sums over the Fermi surface are at 300 K, without spin–orbit coupling. The plasma frequency is Drude's, unscreened. All electrons are taken to have one mean free path λ, which isn't calculated. Correlations that make electrons heavier are left out."], "caution": "The crystal's structure or ground state is in some doubt; see the notes after the results.", "structure": {"cell": {"a": 3.275, "b": 7.545, "c": 15.707}, "sites": [["Mg", "2a", 0, 0, 0], ["Mg", "4j", 0.5, 0, 0.3955], ["Au", "4h", 0, 0.2083, 0.5], ["Au", "4i", 0, 0, 0.2528], ["Zn", "8l", 0, 0.3097, 0.3409]], "relaxed_in": "r²SCAN", "starting_structure": "a calculated one from the Alexandria database"}, "values": {"plasma_frequency_eV": 6.24, "rms_fermi_velocity_1e5_m_per_s": 9.12, "resistivity_times_mean_free_path_1e-16_ohm_m2": 12.5, "lowest_plasma_frequency_eV": 5.72, "highest_plasma_frequency_eV": 6.78, "resistivity_times_mean_free_path_along_best_axis_1e-16_ohm_m2": 11.9, "resistivity_times_mean_free_path_along_worst_axis_1e-16_ohm_m2": 13.7}, "ground_state": {"method": "r²SCAN", "program": "dft", "energy_above_hull_meV_per_atom": 62, "magnetic_order": "none"}, "notes_on_the_results": {"notes": ["The plasma frequency is 6.78 eV along c, 6.18 along a and 5.72 along b, with a root mean square of 6.24. On their own k-mesh, these sums have 0.32 states per eV and atom at the Fermi level.", "The resistivity times λ is 11.9 × 10⁻¹⁶ Ω m² along c, 12.1 along a and 13.7 along b, with a harmonic mean of 12.5.", "The remaining notes are on the crystal's structure and ground state.", "The crystal's relaxation moved far from the starting structure."]}, "run_times": {"this_property": ["r²SCAN single point with band energies, 8 runs (11 atoms, 240 k-points): from 7 s (bands at 76 k-points) to 38 s (bands at 320 k-points) on 16 vCPUs, summing to 3.0 min.", "BoltzTraP2, band interpolation and Boltzmann transport, 4 runs (11 atoms): from 10 s (7 bands, 454 irreducible k-points) to 20 s (7 bands, 1,258 irreducible k-points) on 4 vCPUs (AMD EPYC), summing to 53 s.", "Together these used 51 vCPU-minutes."]}}